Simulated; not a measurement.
{"formula": "LiIO3", "space_group": "P6_3", "property": "relaxed structure and ground state", "method": {"name": "r²SCAN+D4", "program": "dft", "in_general": "The crystal is relaxed with density functional theory in a plane-wave PAW code, using r²SCAN+D4, with spin. That is r²SCAN, a meta-GGA functional, with the D4 correction for dispersion forces. DFT starts from a learned potential's guess (PET-MAD or PET-OMat) where that lies near the starting structure, and from the starting structure too where the guess goes far. A few collinear magnetic orders are tried wherever a moment survives, and the relaxation keeps the starting symmetry unless such an order lowers it. All this is at 0 K, for perfectly ordered crystals, without zero-point energy, spin–orbit coupling or a Hubbard U. D4 adds an attraction between pairs of atoms, whose strength goes by their elements, their numbers of neighbours and their estimated charges, and a term for triples. For many elements the pairs' strength can change abruptly with the number of neighbours, which put steps of up to 40 meV per atom in the energies of their measured crystals as we scaled the cells. Such steps turned up with Be, Na, Mg, K, Ca, Cr, Mn, Fe, Co, Ni, Rb, Sr, Tc, Ru, Pd, In, Sn, Cs, Ba, Eu, Re, Os, Tl and Pb, though seldom with some of them. Smaller ones, of up to about 7 meV per atom, also turned up with some of the other elements, most often Mo and W."}, "structure": {"cell": {"a": 5.446, "c": 5.084}, "sites": [["Li", "2a", 0, 0, 0], ["I", "2b", "1/3", "2/3", 0.0703], ["O", "6c", 0.0923, 0.7522, 0.2395]], "relaxed_in": "r²SCAN+D4", "starting_structure": "a measured one from the Crystallography Open Database", "before_relaxation": {"space_group": "P6_3", "cell": {"a": 5.478, "c": 5.17}, "sites": [["Li", "2a", 0, 0, 0], ["I", "2b", "1/3", "2/3", 0.089], ["O", "6c", 0.094, 0.7515, 0.2542]]}}, "values": {"volume_Å3_per_atom": 13.06, "density_g_per_cm3": 4.62, "formation_energy_eV_per_atom": -1.04, "band_gap_eV": 4.21, "least_direct_gap_eV": 4.32, "magnetic_order": "none"}, "measured": ["Measured at an unlisted temperature: a = 5.478 Å and c = 5.170 Å (Acta Crystallographica 21, 841, 1966; COD 2310421). The relaxed volume is 2.8% smaller. In the measured cell, the relaxed fractional coordinates put every atom within 0.07 Å of its measured place."], "notes_on_the_results": {"notes": ["Relaxed LiIO₃: space group P6_3, 10 atoms in the primitive cell, 13.06 Å³ per atom, 4.62 g/cm³", "Neighbours: Li has 6 O (3 at 2.06 and 3 at 2.12 Å) [LiO₆ octahedron, angles 85 to 93°]. I has 3 O at 1.81 Å [IO₃ trigonal pyramid]. O has 1 I at 1.81 Å and 2 Li at 2.06 and 2.12 Å. The shortest Li–Li distance is 2.54 Å.", "Formation energy: −1.040 eV per atom, from bcc Li (space group Im-3m), solid I₂ (space group Cmce) and O₂ molecules.", "Magnetism: no moments survive from a start with parallel spins.", "Band gap (r²SCAN+D4): 4.21 eV, indirect, from a point near k = (0.24, 0.06, 0) to K. The least direct gap is 4.32 eV, at a point near k = (0.33, 0.33, 0.06). Here k is in the reciprocal axes of the conventional cell."]}, "run_times": {"this_calculation": ["r²SCAN+D4 single point, 2 runs (10 atoms): 10 s (392 k-points) and 19 s (5×5×5 k-mesh, spin-polarised) on 4 vCPUs (Intel Xeon).", "r²SCAN+D4 relaxation (10 atoms, 5×5×5 k-mesh, 6 steps): 24 s on 4 vCPUs (Intel Xeon).", "r²SCAN+D4 single point with band energies, 3 runs (10 atoms, 5×5×5 k-mesh): from 9 s (bands at 51 k-points) to 13 s (bands at 74 k-points) on 4 vCPUs (Intel Xeon), summing to 32 s.", "Together these used 5.7 vCPU-minutes."]}}